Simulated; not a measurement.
{"material": "CaTiO₃/YAlO₃ on YAlO₃(001)", "family": "junctions of perovskite oxides", "design": {"substrate": "YAlO3", "face": "001", "first": "CaTiO3", "second": "YAlO3"}, "junction": "CaTiO₃/YAlO₃ on YAlO₃(001)", "structure": "perovskite", "substrate": "YAlO₃", "face": "(001)", "method": {"program": "dft", "version": "0.2.0 for most permittivities and relaxations of superlattices", "settings": "PAW at 520 eV. Each layer is relaxed in r²SCAN as a strained bulk crystal. Its band edges are those of a dielectric-dependent hybrid, which is PBE0 with its share of exact exchange set once to the inverse of the layer's electronic permittivity in r²SCAN. r²SCAN adds the shifts from a finer k-mesh and from spin–orbit coupling. The potentials at the atoms of an r²SCAN superlattice line up the two layers, whose middles are held while the interfaces relax, and the barriers are the mean of its two interfaces'."}, "check_against_measurements": {"summary": "The barrier for holes was compared with five measured junctions (Schafranek et al., 2011; Treske et al., 2015; Baniecki et al., 2017; Kim et al., 2019; Hoffmann et al., 2026), which are too few for a verdict. Two of the five are photoemission values that their authors think 0.3 and 0.4 eV too small, and two more junctions were left out since laboratories disagree. Its mean error was 0.58 eV in a value, more than the measured values' mean size of 0.34 eV, and 0.43 eV in a change between two junctions, which beats predicting no change (0.73 eV) only through one of the five. Two barriers calculated as 1.1 eV were measured as 0.16 and 0.30 eV, and one calculated as −0.54 eV as 0.15 eV. HSE06, which hadn't been chosen beforehand, did better on the same five, with 0.37 eV in a value and 0.16 eV in a change. The barrier for electrons did worse than predicting no change, with a mean error of 1.2 eV on six junctions, whose values were derived from valence offsets and gaps, or from tunnelling fits that their authors call underestimates (Kim et al., 2017 and 2019; Cho et al., 2021). Alloys and the gaps are unchecked.", "properties": {"barrier for holes": {"bar": "missed, with too few cases, an error in a change of 0.43 eV, against a bar of 0.35 and 0.73 for predicting no change, and an error in a value of 0.58 eV, against a bar of 0.17", "least_change_taken_as_resolved": "0.75 eV"}}, "failed": {"barrier for electrons": "an error in a change of 0.83 eV, against a bar of 0.13 and 0.27 for predicting no change"}}, "warnings": "An alloy is one small ordered cell, the interfaces are undoped, and the atoms don't vibrate. Whether a layer could be grown, or would relax its strain, separate or take another structure, is untested. Each bulk layer keeps a centre of inversion, so a ferroelectric is calculated unpolarised. The superlattice's free planes can polarise. In five junctions with a titanate, barring their moves in the plane changed the r²SCAN line-up by up to 0.05 eV. Relaxed in the DFT code's r²SCAN, eleven alloys' lattice constants lay from 0.1% below to 0.8% above the interpolated ones, so an alloy's strains can be out by that much. Two B cations in equal amounts are in rock-salt order, whose gap may be far from a random alloy's. The layers share an AO plane at one interface and a BO₂ plane at the other, and the barriers are the mean of the two. Those planes leave no charge even where the cations' valences differ, so any electron gas is left out.", "definitions": "The barrier for electrons is the second layer's conduction edge less the first's, and that for holes is the first's valence edge less the second's. Of the four methods, the last is the result, and the only one that the check against measurements speaks of. The substrate only sets the lattice in the plane. Strain is positive under tension, against a lattice that in an alloy is interpolated linearly between calculated ones.", "barriers_from_the_first_layer_into_the_second_eV": {"r²SCAN": {"electrons": 3.515, "holes": -0.136}, "HSE06": {"electrons": 3.369, "holes": -0.01}, "dielectric-dependent hybrid": {"electrons": 3.679, "holes": 0.481}, "that hybrid with spin–orbit coupling": {"electrons": 3.684, "holes": 0.478}}, "calculated_alignment": "straddling (type I)", "layers": [{"material": "CaTiO₃", "is_an_ordered_model_of_an_alloy": false, "strains_along_the_cell_vectors_in_the_plane_percent": [-2.98, -2.98], "principal_strains_in_the_plane_percent": [-2.98, -2.98], "strain_along_the_growth_percent": 2.32, "mean_bonds_A": {"Ti–O": 1.936}, "mean_B_O_B_angles_degrees": {"in the plane": 151.4, "across the plane": 159.8}, "electronic_permittivity_r2scan": 5.61, "share_of_exact_exchange": 0.178, "orbitals_of_the_edges_r2scan": {"valence": {"O 2p": 0.992, "Ti 3p": 0.005}, "conduction": {"O 2p": 0.029, "Ti 3d": 0.97}}, "gap_eV": {"r²SCAN": 2.733, "HSE06": 3.854, "dielectric-dependent hybrid": 3.909, "that hybrid with spin–orbit coupling": 3.901}, "structure_before_relaxing_A": {"symbols": ["O", "O", "O", "O", "O", "O", "O", "O", "O", "O", "O", "O", "Ti", "Ti", "Ti", "Ti", "Ca", "Ca", "Ca", "Ca"], "cell": [[5.24, 0.0, 0.0], [0.0, 5.24, 0.0], [0.0, 0.0, 7.777954]], "positions": [[1.179, 1.441, -0.194453], [3.799, 1.179, 0.194453], [1.441, 4.061, -0.194453], [4.061, 3.799, 0.194453], [0.261994, 0.0, 1.944489], [2.358006, 2.62, 1.944489], [1.179, 1.441, 4.08343], [3.799, 1.179, 3.694524], [1.441, 4.061, 4.08343], [4.061, 3.799, 3.694524], [-0.261994, 0.0, 5.833466], [2.881994, 2.62, 5.833466], [0.0, 0.0, 0.0], [2.62, 2.62, 0.0], [0.0, 0.0, 3.888977], [2.62, 2.62, 3.888977], [2.62, 0.0, 1.944489], [0.0, 2.62, 1.944489], [2.62, 0.0, 5.833466], [0.0, 2.62, 5.833466]]}, "structure_after_relaxing_A": {"symbols": ["O", "O", "O", "O", "O", "O", "O", "O", "O", "O", "O", "O", "Ti", "Ti", "Ti", "Ti", "Ca", "Ca", "Ca", "Ca"], "cell": [[5.24, 0.0, 0.0], [0.0, 5.24, 0.0], [0.0, 0.0, 7.814854]], "positions": [[1.031904, 1.587138, 7.552292], [3.651904, 1.032862, 0.262562], [1.588096, 4.207138, 7.552292], [4.208096, 3.652862, 0.262562], [0.339011, 0.075123, 1.953714], [2.280989, 2.695123, 1.953714], [1.031904, 1.587138, 4.16999], [3.651904, 1.032862, 3.644865], [1.588096, 4.207138, 4.16999], [4.208096, 3.652862, 3.644865], [4.900989, -0.075123, 5.861141], [2.959011, 2.544877, 5.861141], [0.0, 0.0, 0.0], [2.62, 2.62, 0.0], [0.0, 0.0, 3.907427], [2.62, 2.62, 3.907427], [2.645083, -0.187403, 1.953714], [-0.025083, 2.432597, 1.953714], [2.594917, 0.187403, 5.861141], [0.025083, 2.807403, 5.861141]]}}, {"material": "YAlO₃", "is_an_ordered_model_of_an_alloy": false, "strains_along_the_cell_vectors_in_the_plane_percent": [0.0, 0.0], "principal_strains_in_the_plane_percent": [0.0, 0.0], "strain_along_the_growth_percent": -0.31, "mean_bonds_A": {"Al–O": 1.904}, "mean_B_O_B_angles_degrees": {"in the plane": 152.9, "across the plane": 152.5}, "electronic_permittivity_r2scan": 3.86, "share_of_exact_exchange": 0.259, "orbitals_of_the_edges_r2scan": {"valence": {"O 2p": 0.979, "Y 4p": 0.007, "Y 4d": 0.013}, "conduction": {"O 2s": 0.045, "O 2p": 0.108, "Y 5s": 0.007, "Y 4d": 0.84}}, "gap_eV": {"r²SCAN": 6.112, "HSE06": 7.213, "dielectric-dependent hybrid": 8.069, "that hybrid with spin–orbit coupling": 8.063}, "structure_before_relaxing_A": {"symbols": ["O", "O", "O", "O", "O", "O", "O", "O", "O", "O", "O", "O", "Al", "Al", "Al", "Al", "Y", "Y", "Y", "Y"], "cell": [[5.24, 0.0, 0.0], [0.0, 5.24, 0.0], [0.0, 0.0, 7.411]], "positions": [[1.179, 1.441, -0.185262], [3.799, 1.179, 0.185262], [1.441, 4.061, -0.185262], [4.061, 3.799, 0.185262], [0.262018, 0.0, 1.85275], [2.357982, 2.62, 1.85275], [1.179, 1.441, 3.890762], [3.799, 1.179, 3.520238], [1.441, 4.061, 3.890762], [4.061, 3.799, 3.520238], [-0.262018, 0.0, 5.55825], [2.882018, 2.62, 5.55825], [0.0, 0.0, 0.0], [2.62, 2.62, 0.0], [0.0, 0.0, 3.7055], [2.62, 2.62, 3.7055], [2.62, 0.0, 1.85275], [0.0, 2.62, 1.85275], [2.62, 0.0, 5.55825], [0.0, 2.62, 5.55825]]}, "structure_after_relaxing_A": {"symbols": ["O", "O", "O", "O", "O", "O", "O", "O", "O", "O", "O", "O", "Al", "Al", "Al", "Al", "Y", "Y", "Y", "Y"], "cell": [[5.24, 0.0, 0.0], [0.0, 5.24, 0.0], [0.0, 0.0, 7.388131]], "positions": [[1.095515, 1.525683, 7.062233], [3.715515, 1.094317, 0.325898], [1.524485, 4.145683, 7.062233], [4.144485, 3.714317, 0.325898], [0.439648, 0.104126, 1.847033], [2.180352, 2.724126, 1.847033], [1.095515, 1.525683, 4.019964], [3.715515, 1.094317, 3.368167], [1.524485, 4.145683, 4.019964], [4.144485, 3.714317, 3.368167], [4.800352, -0.104126, 5.541098], [3.059648, 2.515874, 5.541098], [0.0, 0.0, 0.0], [2.62, 2.62, 0.0], [0.0, 0.0, 3.694065], [2.62, 2.62, 3.694065], [2.671292, -0.241701, 1.847033], [-0.051292, 2.378299, 1.847033], [2.568708, 0.241701, 5.541098], [0.051292, 2.861701, 5.541098]]}}], "superlattice": {"thicknesses_A": {"CaTiO₃": 21.5, "YAlO₃": 24.0}, "atoms_held": [1, 3, 6, 8, 11, 14, 17, 20, 23, 26, 29, 31, 34, 36, 39, 42, 45, 48, 51, 53, 56, 59, 63, 66, 70, 73, 76, 79, 82, 85, 89, 92, 95, 98, 102, 105, 108, 111, 115, 118], "structure_before_relaxing_A": {"symbols": ["O", "O", "O", "O", "O", "O", "O", "O", "O", "O", "O", "O", "O", "O", "O", "O", "O", "O", "O", "O", "O", "O", "O", "O", "O", "O", "O", "O", "O", "O", "O", "O", "O", "Ti", "Ti", "Ti", "Ti", "Ti", "Ti", "Ti", "Ti", "Ti", "Ti", "Ti", "Ca", "Ca", "Ca", "Ca", "Ca", "Ca", "Ca", "Ca", "Ca", "Ca", "Ca", "O", "O", "O", "O", "O", "O", "O", "O", "O", "O", "O", "O", "O", "O", "O", "O", "O", "O", "O", "O", "O", "O", "O", "O", "O", "O", "O", "O", "O", "O", "O", "O", "O", "O", "O", "O", "O", "O", "O", "Al", "Al", "Al", "Al", "Al", "Al", "Al", "Al", "Al", "Al", "Al", "Al", "Al", "Y", "Y", "Y", "Y", "Y", "Y", "Y", "Y", "Y", "Y", "Y", "Y", "Y"], "cell": [[5.24, 0.0, 0.0], [0.0, 5.24, 0.0], [0.0, 0.0, 45.502274]], "positions": [[1.031904, 1.587138, 45.239712], [1.031904, 1.587138, 7.552292], [1.031904, 1.587138, 15.367146], [3.651904, 1.032862, 8.077416], [3.651904, 1.032862, 15.89227], [1.588096, 4.207138, 45.239712], [1.588096, 4.207138, 7.552292], [1.588096, 4.207138, 15.367146], [4.208096, 3.652862, 8.077416], [4.208096, 3.652862, 15.89227], [0.339011, 0.075123, 1.953714], [0.339011, 0.075123, 9.768568], [0.339011, 0.075123, 17.583422], [2.280989, 2.695123, 1.953714], [2.280989, 2.695123, 9.768568], [2.280989, 2.695123, 17.583422], [1.031904, 1.587138, 4.16999], [1.031904, 1.587138, 11.984844], [1.031904, 1.587138, 19.799698], [3.651904, 1.032862, 3.644865], [3.651904, 1.032862, 11.459719], [3.651904, 1.032862, 19.274573], [1.588096, 4.207138, 4.16999], [1.588096, 4.207138, 11.984844], [1.588096, 4.207138, 19.799698], [4.208096, 3.652862, 3.644865], [4.208096, 3.652862, 11.459719], [4.208096, 3.652862, 19.274573], [4.900989, 5.164877, 5.861141], [4.900989, 5.164877, 13.675995], [2.959011, 2.544877, 5.861141], [2.959011, 2.544877, 13.675995], [2.959011, 2.544877, 21.490849], [0.0, 0.0, -0.0], [0.0, 0.0, 7.814854], [0.0, 0.0, 15.629708], [2.62, 2.62, 7.814854], [2.62, 2.62, 15.629708], [0.0, 0.0, 3.907427], [0.0, 0.0, 11.722281], [0.0, 0.0, 19.537135], [2.62, 2.62, 3.907427], [2.62, 2.62, 11.722281], [2.62, 2.62, 19.537135], [2.645083, 5.052597, 1.953714], [2.645083, 5.052597, 9.768568], [2.645083, 5.052597, 17.583422], [5.214917, 2.432597, 1.953714], [5.214917, 2.432597, 9.768568], [5.214917, 2.432597, 17.583422], [2.594917, 0.187403, 5.861141], [2.594917, 0.187403, 13.675995], [0.025083, 2.807403, 5.861141], [0.025083, 2.807403, 13.675995], [0.025083, 2.807403, 21.490849], [1.095515, 1.525683, 23.011983], [1.095515, 1.525683, 30.400114], [1.095515, 1.525683, 37.788245], [3.715515, 1.094317, 23.663779], [3.715515, 1.094317, 31.05191], [3.715515, 1.094317, 38.440041], [3.715515, 1.094317, 0.325898], [1.524485, 4.145683, 23.011983], [1.524485, 4.145683, 30.400114], [1.524485, 4.145683, 37.788245], [4.144485, 3.714317, 23.663779], [4.144485, 3.714317, 31.05191], [4.144485, 3.714317, 38.440041], [4.144485, 3.714317, 0.325898], [0.439648, 0.104126, 25.184914], [0.439648, 0.104126, 32.573045], [0.439648, 0.104126, 39.961176], [2.180352, 2.724126, 25.184914], [2.180352, 2.724126, 32.573045], [2.180352, 2.724126, 39.961176], [1.095515, 1.525683, 27.357845], [1.095515, 1.525683, 34.745976], [1.095515, 1.525683, 42.134107], [3.715515, 1.094317, 26.706048], [3.715515, 1.094317, 34.094179], [3.715515, 1.094317, 41.48231], [1.524485, 4.145683, 27.357845], [1.524485, 4.145683, 34.745976], [1.524485, 4.145683, 42.134107], [4.144485, 3.714317, 26.706048], [4.144485, 3.714317, 34.094179], [4.144485, 3.714317, 41.48231], [4.800352, 5.135874, 21.490848], [4.800352, 5.135874, 28.878979], [4.800352, 5.135874, 36.26711], [4.800352, 5.135874, 43.655241], [3.059648, 2.515874, 28.878979], [3.059648, 2.515874, 36.26711], [3.059648, 2.515874, 43.655241], [0.0, 0.0, 23.337881], [0.0, 0.0, 30.726012], [0.0, 0.0, 38.114143], [2.62, 2.62, 23.337881], [2.62, 2.62, 30.726012], [2.62, 2.62, 38.114143], [2.62, 2.62, 0.0], [0.0, 0.0, 27.031946], [0.0, 0.0, 34.420077], [0.0, 0.0, 41.808208], [2.62, 2.62, 27.031946], [2.62, 2.62, 34.420077], [2.62, 2.62, 41.808208], [2.671292, 4.998299, 25.184914], [2.671292, 4.998299, 32.573045], [2.671292, 4.998299, 39.961176], [5.188708, 2.378299, 25.184914], [5.188708, 2.378299, 32.573045], [5.188708, 2.378299, 39.961176], [2.568708, 0.241701, 21.490848], [2.568708, 0.241701, 28.878979], [2.568708, 0.241701, 36.26711], [2.568708, 0.241701, 43.655241], [0.051292, 2.861701, 28.878979], [0.051292, 2.861701, 36.26711], [0.051292, 2.861701, 43.655241]]}, "structure_after_relaxing_A": {"symbols": ["O", "O", "O", "O", "O", "O", "O", "O", "O", "O", "O", "O", "O", "O", "O", "O", "O", "O", "O", "O", "O", "O", "O", "O", "O", "O", "O", "O", "O", "O", "O", "O", "O", "Ti", "Ti", "Ti", "Ti", "Ti", "Ti", "Ti", "Ti", "Ti", "Ti", "Ti", "Ca", "Ca", "Ca", "Ca", "Ca", "Ca", "Ca", "Ca", "Ca", "Ca", "Ca", "O", "O", "O", "O", "O", "O", "O", "O", "O", "O", "O", "O", "O", "O", "O", "O", "O", "O", "O", "O", "O", "O", "O", "O", "O", "O", "O", "O", "O", "O", "O", "O", "O", "O", "O", "O", "O", "O", "O", "Al", "Al", "Al", "Al", "Al", "Al", "Al", "Al", "Al", "Al", "Al", "Al", "Al", "Y", "Y", "Y", "Y", "Y", "Y", "Y", "Y", "Y", "Y", "Y", "Y", "Y"], "cell": [[5.24, 0.0, 0.0], [0.0, 5.24, 0.0], [0.0, 0.0, 45.502274]], "positions": [[1.12671, 1.534152, 45.189179], [1.031904, 1.587138, 7.552292], [1.033466, 1.586926, 15.365384], [3.651904, 1.032862, 8.077416], [3.65561, 1.037764, 15.898543], [1.551731, 4.121365, 45.196053], [1.588096, 4.207138, 7.552292], [1.588396, 4.208078, 15.366984], [4.208096, 3.652862, 8.077416], [4.206162, 3.65538, 15.891997], [0.362536, 0.081259, 1.968078], [0.339011, 0.075123, 9.768568], [0.346346, 0.077873, 17.585688], [2.268427, 2.694512, 1.950582], [2.280989, 2.695123, 9.768568], [2.26817, 2.703471, 17.587422], [1.026962, 1.586958, 4.180768], [1.031904, 1.587138, 11.984844], [1.053888, 1.566632, 19.833272], [3.656827, 1.037009, 3.642359], [3.651904, 1.032862, 11.459719], [3.636249, 1.012769, 19.278274], [1.579428, 4.207813, 4.179328], [1.588096, 4.207138, 11.984844], [1.617703, 4.232793, 19.862991], [4.200212, 3.665919, 3.644635], [4.208096, 3.652862, 11.459719], [4.225415, 3.639755, 19.232138], [4.894724, 5.1667, 5.864509], [4.900989, 5.164877, 13.675995], [2.956423, 2.542587, 5.866233], [2.959011, 2.544877, 13.675995], [2.995611, 2.517928, 21.449704], [-0.032029, -0.000992, 0.111003], [0.0, 0.0, 7.814854], [0.002141, -0.003733, 15.630001], [2.62, 2.62, 7.814854], [2.619002, 2.618429, 15.629557], [-0.005218, -0.001758, 3.950892], [0.0, 0.0, 11.722281], [-0.018705, -0.002428, 19.548722], [2.603594, 2.616863, 3.85883], [2.62, 2.62, 11.722281], [2.635581, 2.633862, 19.549324], [2.654037, 5.044323, 1.960436], [2.645083, 5.052597, 9.768568], [2.644408, 5.0498, 17.57272], [5.204826, 2.442234, 1.972529], [5.214917, 2.432597, 9.768568], [5.220341, 2.420355, 17.562044], [2.588782, 0.196768, 5.862475], [2.594917, 0.187403, 13.675995], [0.015416, 2.801427, 5.866101], [0.025083, 2.807403, 13.675995], [0.044352, 2.807476, 21.544098], [1.145586, 1.473566, 23.031496], [1.095515, 1.525683, 30.400114], [1.096052, 1.52531, 37.789977], [3.738605, 1.102997, 23.629925], [3.715515, 1.094317, 31.05191], [3.717646, 1.094042, 38.441584], [3.67312, 1.080747, 0.298921], [1.539022, 4.143528, 23.031853], [1.524485, 4.145683, 30.400114], [1.525211, 4.144791, 37.789811], [4.124932, 3.731837, 23.660365], [4.144485, 3.714317, 31.05191], [4.144673, 3.71433, 38.44152], [4.165856, 3.660975, 0.30045], [0.432614, 0.095452, 25.190731], [0.439648, 0.104126, 32.573045], [0.44466, 0.10196, 39.958984], [2.183419, 2.719123, 25.187544], [2.180352, 2.724126, 32.573045], [2.180316, 2.722708, 39.964096], [1.096358, 1.524411, 27.357098], [1.095515, 1.525683, 34.745976], [1.099907, 1.518483, 42.142072], [3.716146, 1.093736, 26.701152], [3.715515, 1.094317, 34.094179], [3.719243, 1.091014, 41.479377], [1.526709, 4.145077, 27.357881], [1.524485, 4.145683, 34.745976], [1.526665, 4.142097, 42.142447], [4.147053, 3.709952, 26.704375], [4.144485, 3.714317, 34.094179], [4.149652, 3.709811, 41.477811], [4.817873, 5.15668, 21.453745], [4.799744, 5.135183, 28.878437], [4.800352, 5.135874, 36.26711], [4.803103, 5.133329, 43.632749], [3.060677, 2.514355, 28.879187], [3.059648, 2.515874, 36.26711], [3.067792, 2.513911, 43.659157], [0.019829, -0.018833, 23.343797], [0.0, 0.0, 30.726012], [0.001434, -0.000784, 38.111217], [2.609541, 2.620726, 23.344261], [2.62, 2.62, 30.726012], [2.620387, 2.619072, 38.113761], [2.631351, 2.626613, 0.060099], [-0.000395, -0.001208, 27.030534], [0.0, 0.0, 34.420077], [0.005688, -0.006774, 41.792719], [2.621596, 2.620395, 27.031024], [2.62, 2.62, 34.420077], [2.624498, 2.618021, 41.812973], [2.671568, 5.003443, 25.176305], [2.671292, 4.998299, 32.573045], [2.675345, 4.995248, 39.959579], [5.1891, 2.379186, 25.172071], [5.188708, 2.378299, 32.573045], [5.190232, 2.376173, 39.956773], [2.577059, 0.235993, 21.556723], [2.568121, 0.241516, 28.875912], [2.568708, 0.241701, 36.26711], [2.567867, 0.24882, 43.664699], [0.052047, 2.861009, 28.874283], [0.051292, 2.861701, 36.26711], [0.051521, 2.852153, 43.659373]]}}, "run_times": ["r²SCAN relaxation of a strained layer in the DFT code, 4 runs (20 atoms): 18 to 76 s each on 16 vCPUs (AMD EPYC, Intel Xeon).", "r²SCAN bands and permittivity of a strained layer in the DFT code, 2 runs (20 atoms): 43 to 67 s each on 16 vCPUs (AMD EPYC, Intel Xeon).", "r²SCAN, HSE06, dielectric-dependent hybrid and spin–orbit levels of a strained layer in the DFT code, 2 runs (20 atoms): 49 to 89 s each on 16 vCPUs (AMD EPYC).", "r²SCAN relaxation of the superlattice (120 atoms): 99 s on 16 vCPUs (AMD EPYC)."]}